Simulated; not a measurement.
{"formula": "FeSiP3O11", "space_group": "R-3c", "property": "electric field gradients and quadrupole couplings", "method": {"name": "r²SCAN+U (U = 2.5 eV on Fe)", "program": "dft", "known_error": "In our tests on 74 crystals, none a known magnet or with a U, 83 quadrupole couplings lay typically 10% from the measured ones, but small ones can be far off, and in four salts with nearly degenerate d orbitals Fe's Mössbauer splittings were mostly 1.6 to 3 times too large."}, "notes": ["The gradients are for atoms at rest. Vzz is the tensor's principal value of largest size. A coupling is the size of eQVzz/h, for the isotope's tabulated quadrupole moment Q (Stone, IAEA, INDC(NDS)-0833, 2021). A site's number counts its element's sites in the structure's order.", "The gradients are those of the magnetic state, whose order, uneven filling of the orbitals or slight distortion can give a site a gradient or an asymmetry that the structure's symmetry forbids. Where it makes a site's atoms differ, the largest is given. An NQR line leaves out the hyperfine field of that order, which would split it.", "The remaining notes are on the crystal's structure and ground state.", "In our tests on oxides, the gap in r²SCAN with a U missed measured ones by 0.5 eV on average, and was about as often too wide as too narrow.", "r²SCAN+U can choose the wrong magnetic order, or give one to a crystal that really has none."], "caution": "Some of these results are doubtful; see the notes after them.", "structure": {"cell": {"a": 8.326, "c": 39.23}, "sites": [["Fe", "12c", 0, 0, 0.158], ["Si", "12c", 0, 0, 0.0402], ["P", "36f", 0.0005, 0.2945, 0.2133], ["O", "6b", 0, 0, 0], ["O", "18e", 0.2101, 0, 0.25], ["O", "36f", 0.0434, 0.2016, 0.5534], ["O", "36f", 0.0771, 0.2199, 0.8719], ["O", "36f", 0.0898, 0.2256, 0.1887]], "relaxed_in": "r²SCAN+U (U = 2.5 eV on Fe)", "starting_structure": "a measured one from the Crystallography Open Database"}, "values": {"sites": {"Fe": {"Vzz_1e21_V_per_m2": -0.68, "asymmetry": 0.0}, "Si": {"Vzz_1e21_V_per_m2": 0.031, "asymmetry": 0.0}, "P": {"Vzz_1e21_V_per_m2": -5.46, "asymmetry": 0.94}, "O1": {"Vzz_1e21_V_per_m2": 9.67, "asymmetry": 0.0, "Vzz_axis": "along c (towards a neighbouring Si)", "isotope": "17O", "quadrupole_coupling_size_MHz": 5.98, "highest_NQR_line_MHz": 1.8}, "O2": {"Vzz_1e21_V_per_m2": 13.8, "asymmetry": 0.44, "Vzz_axis": "along c", "isotope": "17O", "quadrupole_coupling_size_MHz": 8.52, "highest_NQR_line_MHz": 2.47}, "O3": {"Vzz_1e21_V_per_m2": 11.9, "asymmetry": 0.27, "Vzz_axis": "at right angles to c", "isotope": "17O", "quadrupole_coupling_size_MHz": 7.38, "highest_NQR_line_MHz": 2.18}, "O4": {"Vzz_1e21_V_per_m2": 9.9, "asymmetry": 0.24, "Vzz_axis": "towards a neighbouring P", "isotope": "17O", "quadrupole_coupling_size_MHz": 6.13, "highest_NQR_line_MHz": 1.82}, "O5": {"Vzz_1e21_V_per_m2": 9.43, "asymmetry": 0.23, "Vzz_axis": "towards a neighbouring P", "isotope": "17O", "quadrupole_coupling_size_MHz": 5.84, "highest_NQR_line_MHz": 1.73}}}, "ground_state": {"method": "r²SCAN+U", "program": "dft", "energy_above_hull_meV_per_atom": 0, "magnetic_order": "antiferromagnetic"}, "notes_on_the_results": {"notes": ["By Löwdin's projections, O2's p orbital along the axis of Vzz holds 1.47 electrons, and the two across it 1.80 each on average; O3's p orbital along the axis of Vzz holds 1.53 electrons, and the two across it 1.81 each on average; O4's p orbital along the axis of Vzz holds 1.57 electrons, and the two across it 1.78 each on average. These counts move charge from anions to cations, so they compare only between sites with like neighbours, and to about 0.03 electron. In our tests such counts followed large changes of a gradient, but not always those of about 10%.", "Where the asymmetry is near 1, Vzz's sign and axis say little."]}, "run_times": {"this_property": ["r²SCAN+U single point with electric field gradients (64 atoms, 49 k-points, spin-polarised): 64 s on 16 vCPUs (AMD EPYC).", "r²SCAN+U single point (64 atoms, 49 k-points, spin-polarised): 72 s on 16 vCPUs (AMD EPYC).", "Together these used 36 vCPU-minutes."]}}